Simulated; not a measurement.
{"formula": "Cs3RbCu2F9", "space_group": "P-3m1", "property": "altermagnetism and spin splitting", "method": {"name": "r²SCAN", "program": "dft", "known_error": "Its classing of a given order agreed with a second analysis for all 137 antiferromagnets in our tests, so it is as sure as the calculated order and structure."}, "notes": ["These values belong to the calculated collinear order, which may well not be the real one, and another order would have others.", "The remaining notes are on the crystal's structure and ground state.", "r²SCAN can choose the wrong magnetic order, or give one to a crystal that really has none."], "caution": "The crystal's structure or ground state is in some doubt; see the notes after the results.", "values": {"is_altermagnet": false, "largest_spin_moment_within_a_sphere_μB": 0.97}, "structure": {"cell": {"a": 6.173, "c": 7.857}, "sites": [["Cs", "1a", 0, 0, 0], ["Cs", "2d", "1/3", "2/3", 0.3322], ["Rb", "1b", 0, 0, 0.5], ["Cu", "2d", "1/3", "2/3", 0.8599], ["F", "3e", 0.5, 0, 0], ["F", "6i", 0.1889, 0.8111, 0.7174]], "relaxed_in": "r²SCAN", "starting_structure": "a calculated one from the Alexandria database"}, "ground_state": {"method": "r²SCAN", "program": "dft", "energy_above_hull_meV_per_atom": 47, "magnetic_order": "antiferromagnetic"}, "notes_on_the_results": {"notes": ["In the calculated order, spins are opposed in 2/3 of the Cu–Cu pairs at 4.19 Å. The real crystal's pattern can be another.", "It isn't an altermagnet, since a translation takes one spin's atoms to the other's, which makes the two spins' bands the same at every k-point. None of the orders that were searched is one.", "The remaining notes are on the crystal's structure and ground state.", "In its magnetic order, a distortion strains the crystal by up to 2.2% and shifts atoms by up to 0.06 Å, which is averaged out in the structure that is given.", "Without a U, the gap in r²SCAN of a compound with moments on an open d shell can be several times too narrow."]}}